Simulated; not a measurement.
{"formula": "Ba2HoTaO6", "space_group": "Fm-3m", "property": "elastic stiffness", "method": {"name": "r²SCAN, from the stresses under strains of about 1% with the atoms relaxed, at 0 K", "program": "our DFT code", "known_error": "In our tests of r²SCAN on semiconductors and insulators without moments, the bulk modulus was typically 6% from the measured one (167 crystals), and the shear modulus 4%, mostly too high (57)."}, "notes": ["The constants are the independent ones, in Voigt's notation.", "The first three moduli are a polycrystal's, as Hill's means of Reuss's and Voigt's bounds, and they give the sound speeds and the Debye temperature. The hydrostatic bulk modulus is a single crystal's, in the limit of zero pressure. The minimum conductivity is Cahill's estimate of what vibrations alone would carry in the same solid fully disordered, at high temperature, and isn't the crystal's.", "An elastically stable crystal can still have unstable vibrations.", "With 4f held in the core, any softening from those electrons' order or their response to a strain is left out. In our tests on 19 such crystals of trivalent lanthanides, eight of them elements, the bulk modulus was typically 4% from the measured one.", "The values leave out spin–orbit coupling.", "The remaining notes are on the crystal's structure and ground state.", "Ho is calculated as trivalent, with its 4f electrons held in the core, so their moment and levels are left out. Its PAW file is pslibrary's, regenerated with an added f projector that was set by agreement with VASP.", "The gap in r²SCAN is usually too narrow, but the 4f levels that are left out, above all Pr's and Tb's, can really lie inside a wide gap, and make the real one narrower still.", "With spin–orbit coupling a gap in r²SCAN is usually too narrow, so it needn't be nearer the real one than the gap without.", "The ground state's values with spin–orbit coupling are our DFT code's without it, plus the changes that VASP finds in r²SCAN, since our DFT code can't add it with our PAW files that hold 4f electrons in the core."], "caution": "The crystal's structure or ground state is in some doubt; see the notes after the results.", "structure": {"cell": {"a": 8.438}, "sites": [["Ba", "8c", 0.25, 0.25, 0.25], ["Ho", "4a", 0, 0, 0], ["Ta", "4b", 0.5, 0.5, 0.5], ["O", "24e", 0.2637, 0, 0]], "relaxed_in": "r²SCAN", "starting_structure": "a calculated one from the Materials Project"}, "values": {"bulk_modulus_GPa": 156, "shear_modulus_GPa": 91.9, "young_modulus_GPa": 230, "poisson_ratio": 0.25, "elastically_stable": true, "elastic_constants_GPa": {"C11": 315, "C12": 75.9, "C44": 77.0}, "density_g_per_cm3": 7.92, "hydrostatic_bulk_modulus_GPa": 156, "bulk_modulus_bounds_GPa": [156, 156], "shear_modulus_bounds_GPa": [89.8, 94.0], "universal_anisotropy_index": 0.24, "bulk_over_shear_modulus": 1.69, "young_moduli_along_x_y_z_GPa": [286, 286, 286], "linear_compressibilities_along_x_y_z_per_TPa": [2.14, 2.14, 2.14], "longitudinal_sound_speed_km_per_s": 5.93, "transverse_sound_speed_km_per_s": 3.41, "mean_sound_speed_km_per_s": 3.78, "debye_temperature_K": 456, "minimum_lattice_thermal_conductivity_W_per_m_K": 1.2}, "ground_state": {"method": "r²SCAN", "program": "our DFT code", "energy_above_hull_meV_per_atom": 0, "magnetic_order_without_4f_moments": "none"}, "notes_on_the_results": {"notes": ["The remaining notes are on the crystal's structure and ground state.", "The ground state's band edges weren't searched for again with spin–orbit coupling, so its gap with that may be too wide."]}, "run_times": {"this_property": ["Our DFT code, r²SCAN relaxation in a fixed cell for the elastic constants, 2 runs (10 atoms, 5×5×5 k-mesh): 16 s (4 steps) and 17 s (3 steps) on 4 vCPUs (AMD EPYC)."]}}